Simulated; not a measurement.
{"material": "ZrPd₃ on 4H-SiC(000-1)", "family": "contacts to silicon carbide", "design": {"semiconductor": "4H-SiC", "face": "(000-1)", "contact": "ZrPd3"}, "name": "ZrPd₃ on 4H-SiC(000-1)", "semiconductor": "4H-SiC", "semiconductor_face": "(000-1)", "contact": "ZrPd3", "contact_structure": "relaxed from COD 1523504", "contact_space_group": "P6_3/mmc", "spin": "none, so any magnetic order is left out", "terminating_element": null, "segregated_element": null, "method": "Periodic cells of alternating semiconductor and contact, each with two interfaces and its own orientation of the contact, which takes the strain. The learned potential PET-MAD chose each cell's endings and arrangement. Our DFT code then relaxed all but the semiconductor's middle in r²SCAN (PAW, 480 eV). A barrier joins r²SCAN's Fermi level to the bulk's HSE06 band edges through the electrostatic potential in that middle, with spin–orbit coupling in the valence edge. It is the named face's, and the interface energy is the mean of that face's and the opposite one's. The interface energy is against the bulk semiconductor and the strained contact, whose strain energy is the learned potential's, at the chemical potentials given, which are in the middle of any range that is left free, and against the pure element for any added atoms. That with no reservoir has each cell at the potentials that favour it least, of those that the two crystals allow. A relaxation has settled once its forces are under 0.12 eV/Å and the next step promises under 0.03 eV, or once they are under 0.35 eV/Å and two steps have gained under 0.03 eV.", "check_against_measurements": {"summary": "This method failed its comparison with measurements on such contacts. Against 8 published barriers of cleanly laid or reacted contacts on bare 6H-SiC, it was 0.39 eV off (root mean square), and 0.18 eV too high on average. Seven more, on oxygen-covered 3C-SiC, were 0.71 eV too low. Over all 15, the difference between two contacts was 0.51 eV off, which is worse than the 0.41 eV of predicting none, and had the right sign in only 12 of 23 pairs that differ by 0.2 eV or more. Most compounds, and interface energies, are unchecked. The calculated gaps are 0.11 to 0.14 eV under the measured ones in Hara's thesis (Kyoto University). So these values are this method's, and aren't known to be a real contact's.", "properties": {}}, "notes": ["on this polar face the barrier is rough, as the potential's slope in the semiconductor's middle is followed in a straight line to the face", "every interface is clean and at 0 K; the search lets the outer 3 to 4 Å of each crystal mix, which for a reactive metal can take up most or all of the contact, as that may be only 11 Å thick", "the search is short and can miss the lowest arrangement, and the barriers have no image lowering or band bending", "the k-mesh is shifted to leave out the zone's centre, so states at a band's very edge aren't sampled; a negative barrier means that the Fermi level lies in the band, and its size is rough", "VASP supplied the band edges' small steps from the k-mesh to the true extrema, and the spin–orbit shift", "the search could add or remove outer atoms, so the element that meets the contact needn't be the one that usually ends this face"], "electron_barrier_eV": 1.27, "hole_barrier_eV": 1.86, "hse06_band_gap_eV": 3.14, "interface_energy_J_per_m2": 1.44, "interface_energy_with_no_reservoir_J_per_m2": 2.33, "values_are": "means over the cells", "cells_without_a_result": 0, "barrier_standard_error_eV": 0.19, "barrier_standard_error_is": "from the 0.27 eV by which such a contact's cells usually scatter", "chemical_potentials_against_the_elements_eV": {"Si": -0.36, "C": -0.36, "Zr": -1.72, "Pd": -0.57}, "cells": [{"contact_face": "(10-10)", "contact_strains_percent": [-0.6, -5.6], "area_angstrom2": 49.2, "formula": "C54Pd41Si61Zr12", "electron_barrier_eV": 1.21, "hole_barrier_eV": 1.93, "interface_energy_J_per_m2": 1.63, "rough_electron_barrier_at_the_opposite_face_eV": 1.76, "k_mesh": [6, 4, 1], "largest_force_eV_per_angstrom": 0.054, "relaxation_settled": true, "thickest_mixed_layer_angstrom": 0.0, "contact_atoms": 53, "contact_atoms_over_3.6_angstrom_from_the_semiconductors": 36, "structure_from_the_learned_potential": {"lattice_angstrom": [[4.614, 2.664, 0.0], [-4.614, 7.991, 0.0], [0.998, -4.77, 41.949]], "species": ["Pd", "Pd", "Zr", "Zr", "Pd", "Pd", "Zr", "Pd", "Pd", "Pd", "Pd", "Pd", "Si", "Si", "Si", "Si", "Si", "Si", "Si", "C", "C", "C", "C", "C", "C", "Si", "Si", "Si", "Si", "Si", "Si", "C", "C", "C", "C", "C", "C", "Si", "Si", "Si", "Si", "Si", "Si", "C", "C", "C", "C", "C", "C", "Si", "Si", "Si", "Si", "Si", "Si", "C", "C", "C", "C", "C", "C", "Si", "Si", "Si", "Si", "Si", "Si", "C", "C", "C", "C", "C", "C", "Si", "Si", "Si", "Si", "Si", "Si", "C", "C", "C", "C", "C", "C", "Si", "Si", "Si", "Si", "Si", "Si", "C", "C", "C", "C", "C", "C", "Si", "Si", "Si", "Si", "Si", "Si", "C", "C", "C", "C", "C", "C", "Si", "Si", "Si", "Si", "Si", "Si", "C", "C", "C", "C", "C", "C", "Si", "Si", "Si", "Si", "Si", "Si", "Pd", "Pd", "Pd", "Pd", "Pd", "Pd", "Zr", "Pd", "Pd", "Zr", "Zr", "Pd", "Pd", "Pd", "Pd", "Zr", "Pd", "Pd", "Pd", "Pd", "Pd", "Pd", "Zr", "Pd", "Pd", "Zr", "Zr", "Pd", "Pd", "Pd", "Pd", "Zr", "Pd", "Pd", "Pd", "Pd", "Pd", "Pd", "Zr", "Pd", "Pd"], "cartesian_positions_angstrom": [[1.974, 5.55, -15.243], [-0.368, 9.606, -15.242], [-2.686, 8.299, -15.254], [-0.313, 4.191, -15.254], [-0.35, 6.91, -14.529], [-2.63, 5.594, -14.452], [3.132, 3.595, -13.461], [0.941, 2.328, -12.844], [-1.566, 3.591, -12.695], [-3.836, 7.516, -12.696], [0.667, 5.108, -12.699], [-1.404, 8.688, -12.695], [0.811, 7.581, -12.528], [1.5, 2.644, -10.477], [-1.536, 2.718, -10.439], [-4.568, 7.971, -10.434], [0.032, 5.31, -10.394], [-1.539, 8.033, -10.392], [1.508, 7.976, -10.327], [3.076, 3.555, -9.899], [-1.532, 6.222, -9.829], [0.007, 3.544, -9.746], [1.534, 0.902, -9.743], [1.546, 6.205, -9.703], [-0.005, 8.895, -9.702], [3.073, 3.553, -7.931], [-1.532, 6.221, -7.891], [0.003, 3.548, -7.867], [1.534, 0.896, -7.866], [1.542, 6.212, -7.84], [-0.002, 8.888, -7.839], [-0.014, 1.77, -7.263], [1.546, 4.429, -7.256], [3.069, 1.792, -7.256], [-3.066, 7.109, -7.25], [-1.531, 4.448, -7.251], [-0.003, 7.104, -7.242], [-1.54, 9.778, -5.356], [-0.006, 1.774, -5.36], [-0.003, 7.103, -5.349], [-3.071, 7.106, -5.353], [1.543, 4.435, -5.356], [-1.535, 4.446, -5.353], [-0.001, 8.883, -4.725], [1.537, 0.892, -4.726], [1.54, 6.215, -4.725], [-1.538, 6.217, -4.716], [3.076, 3.554, -4.717], [0.001, 3.551, -4.726], [0.0, 8.879, -2.832], [1.538, 0.888, -2.832], [1.538, 6.215, -2.832], [-1.538, 6.215, -2.832], [3.076, 3.552, -2.832], [0.0, 3.552, -2.832], [-3.076, 5.327, -2.209], [-1.538, 7.991, -2.209], [-1.538, 2.664, -2.209], [0.0, 5.327, -2.209], [0.0, 0.0, -2.209], [1.538, 2.664, -2.209], [-3.076, 5.327, -0.315], [-1.538, 7.991, -0.315], [-1.538, 2.664, -0.315], [0.0, 5.327, -0.315], [0.0, 0.0, -0.315], [1.538, 2.664, -0.315], [0.0, 8.879, 0.315], [1.538, 0.888, 0.315], [1.538, 6.215, 0.315], [-1.538, 6.215, 0.315], [3.076, 3.552, 0.315], [0.0, 3.552, 0.315], [0.0, 8.879, 2.203], [1.538, 0.888, 2.203], [1.538, 6.215, 2.203], [-1.538, 6.215, 2.203], [3.076, 3.552, 2.203], [0.0, 3.552, 2.203], [-1.538, 9.767, 2.826], [0.0, 1.776, 2.826], [0.0, 7.103, 2.826], [-3.076, 7.103, 2.826], [1.538, 4.44, 2.826], [-1.538, 4.44, 2.826], [-1.54, 9.768, 4.719], [-0.001, 1.775, 4.72], [0.002, 7.104, 4.719], [-3.075, 7.104, 4.72], [1.538, 4.436, 4.719], [-1.537, 4.439, 4.72], [-0.003, 8.883, 5.351], [1.536, 0.888, 5.356], [1.54, 6.209, 5.351], [-1.534, 6.217, 5.351], [3.076, 3.551, 5.359], [-0.001, 3.549, 5.356], [1.54, 6.202, 7.233], [-0.008, 8.884, 7.233], [-1.534, 6.216, 7.233], [-0.0, 3.546, 7.241], [1.534, 0.886, 7.241], [3.078, 3.55, 7.245], [1.533, 7.985, 7.821], [1.539, 2.661, 7.87], [0.002, 5.317, 7.875], [-1.543, 7.994, 7.876], [-0.001, 0.003, 7.891], [-1.533, 2.657, 7.891], [-3.076, 5.323, 9.683], [1.534, 2.658, 9.753], [0.005, 5.315, 9.772], [-1.543, 7.996, 9.773], [-0.002, 0.006, 9.793], [-1.53, 2.654, 9.793], [-1.547, 6.206, 10.326], [0.012, 8.876, 10.359], [1.545, 6.221, 10.36], [0.006, 3.539, 10.431], [1.533, 0.893, 10.432], [3.062, 3.539, 10.435], [-1.842, 6.034, 12.167], [0.358, 8.742, 12.2], [1.602, 6.586, 12.201], [2.75, 3.359, 12.32], [1.516, 1.213, 12.328], [0.275, 3.364, 12.327], [-0.298, 6.927, 13.53], [-3.045, 7.438, 13.83], [-1.228, 4.292, 13.828], [1.522, 4.926, 13.862], [-1.118, 9.504, 13.862], [-0.387, 1.548, 13.961], [1.636, 2.713, 15.221], [0.728, 7.513, 15.831], [-1.596, 6.173, 15.846], [-4.016, 7.515, 16.546], [-1.64, 3.402, 16.541], [0.65, 4.793, 16.639], [-1.67, 8.811, 16.639], [2.926, 3.459, 17.553], [0.641, 2.139, 17.6], [-0.486, 6.815, 18.283], [-2.796, 5.484, 18.327], [-2.808, 8.133, 19.148], [-0.506, 4.148, 19.147], [-0.494, 9.477, 19.144], [1.815, 5.48, 19.144], [1.802, 2.808, 20.015], [-0.512, 1.474, 20.076], [-1.667, 6.134, 20.802], [0.674, 7.486, 20.8], [-1.649, 8.798, 21.66], [0.651, 4.815, 21.659], [-1.656, 3.484, 21.674], [-3.957, 7.47, 21.675], [0.64, 2.138, 22.546], [2.974, 3.486, 22.545], [-2.808, 5.474, 23.324], [-0.5, 6.808, 23.369], [-0.492, 9.464, 24.192], [1.804, 5.487, 24.191], [-2.802, 8.131, 24.19], [-0.504, 4.153, 24.189], [-0.505, 1.476, 24.977], [1.809, 2.814, 25.043], [0.631, 7.459, 25.868], [-1.632, 6.152, 25.866]]}, "structure_relaxed_in_r2scan": {"lattice_angstrom": [[4.614, 2.664, 0.0], [-4.614, 7.991, 0.0], [0.941, -4.797, 41.891]], "species": ["Pd", "Pd", "Zr", "Zr", "Pd", "Pd", "Zr", "Pd", "Pd", "Pd", "Pd", "Pd", "Si", "Si", "Si", "Si", "Si", "Si", "Si", "C", "C", "C", "C", "C", "C", "Si", "Si", "Si", "Si", "Si", "Si", "C", "C", "C", "C", "C", "C", "Si", "Si", "Si", "Si", "Si", "Si", "C", "C", "C", "C", "C", "C", "Si", "Si", "Si", "Si", "Si", "Si", "C", "C", "C", "C", "C", "C", "Si", "Si", "Si", "Si", "Si", "Si", "C", "C", "C", "C", "C", "C", "Si", "Si", "Si", "Si", "Si", "Si", "C", "C", "C", "C", "C", "C", "Si", "Si", "Si", "Si", "Si", "Si", "C", "C", "C", "C", "C", "C", "Si", "Si", "Si", "Si", "Si", "Si", "C", "C", "C", "C", "C", "C", "Si", "Si", "Si", "Si", "Si", "Si", "C", "C", "C", "C", "C", "C", "Si", "Si", "Si", "Si", "Si", "Si", "Pd", "Pd", "Pd", "Pd", "Pd", "Pd", "Zr", "Pd", "Pd", "Zr", "Zr", "Pd", "Pd", "Pd", "Pd", "Zr", "Pd", "Pd", "Pd", "Pd", "Pd", "Pd", "Zr", "Pd", "Pd", "Zr", "Zr", "Pd", "Pd", "Pd", "Pd", "Zr", "Pd", "Pd", "Pd", "Pd", "Pd", "Pd", "Zr", "Pd", "Pd"], "cartesian_positions_angstrom": [[2.037, 5.572, -15.23], [-0.314, 9.643, -15.23], [-2.628, 8.345, -15.162], [-0.244, 4.215, -15.162], [-0.296, 6.938, -14.505], [-2.584, 5.617, -14.426], [3.196, 3.627, -13.38], [0.984, 2.35, -12.913], [-1.501, 3.644, -12.704], [-3.752, 7.541, -12.705], [0.749, 5.144, -12.693], [-1.328, 8.739, -12.691], [0.848, 7.6, -12.523], [1.487, 2.635, -10.479], [-1.559, 2.698, -10.445], [-4.596, 7.958, -10.445], [0.02, 5.292, -10.417], [-1.56, 8.029, -10.416], [1.494, 7.967, -10.299], [3.056, 3.542, -9.886], [-1.541, 6.215, -9.836], [-0.009, 3.533, -9.751], [1.516, 0.891, -9.751], [1.528, 6.197, -9.694], [-0.022, 8.881, -9.694], [3.062, 3.545, -7.923], [-1.539, 6.216, -7.894], [-0.005, 3.541, -7.873], [1.525, 0.89, -7.873], [1.534, 6.204, -7.839], [-0.013, 8.883, -7.839], [-0.021, 1.765, -7.257], [1.537, 4.423, -7.246], [3.06, 1.785, -7.246], [-3.074, 7.103, -7.247], [-1.538, 4.443, -7.247], [-0.011, 7.098, -7.235], [-1.546, 9.773, -5.353], [-0.01, 1.77, -5.358], [-0.007, 7.1, -5.347], [-3.074, 7.103, -5.353], [1.538, 4.431, -5.354], [-1.538, 4.443, -5.353], [-0.004, 8.88, -4.722], [1.533, 0.888, -4.721], [1.537, 6.212, -4.722], [-1.541, 6.214, -4.713], [3.073, 3.55, -4.714], [-0.003, 3.548, -4.722], [0.0, 8.879, -2.832], [1.538, 0.888, -2.832], [1.538, 6.215, -2.832], [-1.538, 6.215, -2.832], [3.076, 3.552, -2.832], [0.0, 3.552, -2.832], [-3.076, 5.327, -2.209], [-1.538, 7.991, -2.209], [-1.538, 2.664, -2.209], [0.0, 5.327, -2.209], [0.0, 0.0, -2.209], [1.538, 2.664, -2.209], [-3.076, 5.327, -0.315], [-1.538, 7.991, -0.315], [-1.538, 2.664, -0.315], [0.0, 5.327, -0.315], [0.0, 0.0, -0.315], [1.538, 2.664, -0.315], [0.0, 8.879, 0.315], [1.538, 0.888, 0.315], [1.538, 6.215, 0.315], [-1.538, 6.215, 0.315], [3.076, 3.552, 0.315], [0.0, 3.552, 0.315], [0.0, 8.879, 2.203], [1.538, 0.888, 2.203], [1.538, 6.215, 2.203], [-1.538, 6.215, 2.203], [3.076, 3.552, 2.203], [0.0, 3.552, 2.203], [-1.538, 9.767, 2.826], [0.0, 1.776, 2.826], [0.0, 7.103, 2.826], [-3.076, 7.103, 2.826], [1.538, 4.44, 2.826], [-1.538, 4.44, 2.826], [-1.541, 9.767, 4.719], [-0.001, 1.774, 4.72], [0.002, 7.104, 4.719], [-3.075, 7.103, 4.72], [1.538, 4.436, 4.719], [-1.537, 4.438, 4.72], [-0.004, 8.883, 5.352], [1.535, 0.886, 5.357], [1.54, 6.209, 5.352], [-1.533, 6.217, 5.351], [3.076, 3.551, 5.359], [-0.002, 3.549, 5.357], [1.54, 6.202, 7.236], [-0.009, 8.886, 7.236], [-1.533, 6.217, 7.235], [-0.001, 3.548, 7.244], [1.536, 0.887, 7.244], [3.079, 3.552, 7.247], [1.533, 7.987, 7.818], [1.539, 2.663, 7.866], [0.002, 5.319, 7.876], [-1.543, 7.994, 7.877], [-0.0, 0.006, 7.889], [-1.532, 2.658, 7.889], [-3.074, 5.326, 9.676], [1.534, 2.66, 9.749], [0.005, 5.318, 9.779], [-1.541, 7.997, 9.779], [-0.001, 0.008, 9.797], [-1.53, 2.656, 9.797], [-1.548, 6.207, 10.334], [0.014, 8.88, 10.357], [1.547, 6.223, 10.357], [0.01, 3.541, 10.434], [1.536, 0.898, 10.434], [3.059, 3.54, 10.436], [-1.87, 6.021, 12.167], [0.355, 8.72, 12.191], [1.58, 6.598, 12.191], [2.753, 3.363, 12.317], [1.538, 1.229, 12.325], [0.298, 3.377, 12.325], [-0.331, 6.909, 13.526], [-3.048, 7.456, 13.807], [-1.216, 4.282, 13.806], [1.519, 4.952, 13.87], [-1.101, 9.49, 13.87], [-0.382, 1.552, 13.941], [1.68, 2.742, 15.223], [0.701, 7.502, 15.817], [-1.616, 6.166, 15.812], [-4.001, 7.495, 16.554], [-1.656, 3.434, 16.554], [0.637, 4.791, 16.63], [-1.679, 8.804, 16.629], [2.935, 3.465, 17.539], [0.649, 2.145, 17.591], [-0.487, 6.816, 18.245], [-2.792, 5.485, 18.328], [-2.802, 8.132, 19.15], [-0.505, 4.154, 19.15], [-0.494, 9.476, 19.139], [1.813, 5.48, 19.139], [1.806, 2.812, 20.007], [-0.505, 1.478, 20.062], [-1.667, 6.135, 20.784], [0.677, 7.488, 20.772], [-1.642, 8.798, 21.667], [0.652, 4.824, 21.667], [-1.652, 3.485, 21.664], [-3.954, 7.472, 21.664], [0.64, 2.139, 22.543], [2.98, 3.49, 22.541], [-2.801, 5.48, 23.323], [-0.491, 6.813, 23.354], [-0.489, 9.466, 24.174], [1.808, 5.488, 24.174], [-2.802, 8.136, 24.17], [-0.501, 4.15, 24.17], [-0.502, 1.479, 24.957], [1.815, 2.817, 25.042], [0.644, 7.468, 25.861], [-1.62, 6.161, 25.833]]}}, {"contact_face": "(0001)", "contact_strains_percent": [-5.6, -5.6], "area_angstrom2": 24.6, "formula": "C24Pd21Si27Zr6", "electron_barrier_eV": 1.34, "hole_barrier_eV": 1.8, "interface_energy_J_per_m2": 1.25, "rough_electron_barrier_at_the_opposite_face_eV": 1.25, "k_mesh": [6, 6, 1], "largest_force_eV_per_angstrom": 0.061, "relaxation_settled": true, "thickest_mixed_layer_angstrom": 0.0, "contact_atoms": 27, "contact_atoms_over_3.6_angstrom_from_the_semiconductors": 20, "structure_from_the_learned_potential": {"lattice_angstrom": [[4.614, 2.664, 0.0], [-4.614, 2.664, 0.0], [-1.549, 0.877, 38.606]], "species": ["Zr", "Pd", "Pd", "Pd", "Zr", "Pd", "Pd", "Pd", "Si", "Si", "Si", "C", "C", "C", "Si", "Si", "Si", "C", "C", "C", "Si", "Si", "Si", "C", "C", "C", "Si", "Si", "Si", "C", "C", "C", "Si", "Si", "Si", "C", "C", "C", "Si", "Si", "Si", "C", "C", "C", "Si", "Si", "Si", "C", "C", "C", "Si", "Si", "Si", "C", "C", "C", "Si", "Si", "Si", "Pd", "Pd", "Pd", "Pd", "Pd", "Pd", "Zr", "Zr", "Pd", "Pd", "Pd", "Pd", "Pd", "Pd", "Zr", "Zr", "Pd", "Pd", "Pd"], "cartesian_positions_angstrom": [[3.076, 3.554, -15.246], [-1.537, 3.567, -15.156], [0.76, 2.217, -15.158], [0.781, 4.882, -15.157], [0.001, 3.553, -12.785], [0.016, 0.857, -12.737], [-2.287, 2.255, -12.737], [2.269, 2.225, -12.734], [-1.604, 2.622, -10.417], [-0.003, 0.084, -10.416], [1.613, 2.632, -10.415], [0.001, 3.554, -9.904], [-3.074, 3.555, -9.711], [-1.536, 0.891, -9.706], [0.001, 3.555, -7.92], [-3.075, 3.554, -7.844], [3.077, 3.554, -7.842], [-1.526, 4.434, -7.256], [0.001, 1.792, -7.256], [1.526, 4.435, -7.256], [0.001, 1.786, -5.353], [1.531, 4.437, -5.353], [-1.531, 4.437, -5.353], [1.538, 0.889, -4.728], [-1.537, 0.889, -4.729], [0.0, 3.553, -4.716], [1.538, 0.888, -2.832], [-1.538, 0.888, -2.832], [0.0, 3.552, -2.832], [-1.538, 2.664, -2.209], [0.0, 0.0, -2.209], [1.538, 2.664, -2.209], [-1.538, 2.664, -0.315], [0.0, 0.0, -0.315], [1.538, 2.664, -0.315], [1.538, 0.888, 0.315], [-1.538, 0.888, 0.315], [0.0, 3.552, 0.315], [1.538, 0.888, 2.203], [-1.538, 0.888, 2.203], [0.0, 3.552, 2.203], [0.0, 1.776, 2.826], [1.538, 4.44, 2.826], [-1.538, 4.44, 2.826], [-0.0, 1.774, 4.72], [1.537, 4.439, 4.716], [-1.538, 4.438, 4.716], [1.54, 0.886, 5.356], [-1.541, 0.885, 5.356], [-0.001, 3.553, 5.356], [3.072, 3.547, 7.241], [-3.072, 3.548, 7.241], [-0.002, 3.554, 7.241], [1.533, 2.663, 7.868], [0.002, 0.002, 7.869], [-1.537, 2.657, 7.87], [-1.25, 2.481, 9.734], [0.014, 0.335, 9.733], [1.241, 2.502, 9.733], [2.769, 3.37, 11.231], [0.001, 3.903, 11.232], [-2.768, 3.368, 11.235], [-0.84, 3.051, 13.653], [1.515, 1.847, 13.658], [3.909, 3.073, 13.66], [1.529, 4.432, 13.81], [3.065, 1.767, 15.968], [0.746, 3.086, 16.151], [-1.529, 1.766, 16.151], [0.751, 0.456, 16.154], [3.832, 3.097, 18.551], [1.532, 1.77, 18.552], [-0.782, 3.105, 18.554], [1.527, 4.432, 18.579], [-0.01, 1.768, 20.926], [2.307, 3.086, 21.002], [-0.03, 4.431, 21.002], [-2.31, 3.119, 21.002]]}, "structure_relaxed_in_r2scan": {"lattice_angstrom": [[4.614, 2.664, 0.0], [-4.614, 2.664, 0.0], [-1.555, 0.877, 38.529]], "species": ["Zr", "Pd", "Pd", "Pd", "Zr", "Pd", "Pd", "Pd", "Si", "Si", "Si", "C", "C", "C", "Si", "Si", "Si", "C", "C", "C", "Si", "Si", "Si", "C", "C", "C", "Si", "Si", "Si", "C", "C", "C", "Si", "Si", "Si", "C", "C", "C", "Si", "Si", "Si", "C", "C", "C", "Si", "Si", "Si", "C", "C", "C", "Si", "Si", "Si", "C", "C", "C", "Si", "Si", "Si", "Pd", "Pd", "Pd", "Pd", "Pd", "Pd", "Zr", "Zr", "Pd", "Pd", "Pd", "Pd", "Pd", "Pd", "Zr", "Zr", "Pd", "Pd", "Pd"], "cartesian_positions_angstrom": [[3.084, 3.554, -15.202], [-1.526, 3.565, -15.105], [0.768, 2.217, -15.105], [0.786, 4.876, -15.105], [0.007, 3.554, -12.643], [0.025, 0.858, -12.745], [-2.283, 2.26, -12.74], [2.275, 2.224, -12.74], [-1.621, 2.616, -10.418], [-0.007, 0.097, -10.419], [1.619, 2.623, -10.415], [-0.002, 3.554, -9.925], [-3.079, 3.554, -9.694], [-1.54, 0.891, -9.694], [-0.001, 3.554, -7.927], [-3.078, 3.554, -7.843], [3.074, 3.553, -7.843], [-1.526, 4.434, -7.25], [-0.002, 1.794, -7.25], [1.523, 4.434, -7.25], [-0.0, 1.787, -5.353], [1.529, 4.436, -5.353], [-1.53, 4.436, -5.353], [1.538, 0.889, -4.727], [-1.538, 0.889, -4.728], [-0.0, 3.553, -4.713], [1.538, 0.888, -2.832], [-1.538, 0.888, -2.832], [0.0, 3.552, -2.832], [-1.538, 2.664, -2.209], [0.0, 0.0, -2.209], [1.538, 2.664, -2.209], [-1.538, 2.664, -0.315], [0.0, 0.0, -0.315], [1.538, 2.664, -0.315], [1.538, 0.888, 0.315], [-1.538, 0.888, 0.315], [0.0, 3.552, 0.315], [1.538, 0.888, 2.203], [-1.538, 0.888, 2.203], [0.0, 3.552, 2.203], [0.0, 1.776, 2.826], [1.538, 4.44, 2.826], [-1.538, 4.44, 2.826], [-0.002, 1.776, 4.723], [1.536, 4.44, 4.72], [-1.54, 4.44, 4.719], [1.539, 0.887, 5.352], [-1.542, 0.886, 5.353], [-0.002, 3.555, 5.353], [3.07, 3.549, 7.242], [-3.075, 3.551, 7.242], [-0.004, 3.556, 7.242], [1.529, 2.664, 7.866], [-0.001, 0.005, 7.866], [-1.539, 2.659, 7.867], [-1.245, 2.472, 9.729], [0.013, 0.356, 9.728], [1.222, 2.503, 9.729], [2.744, 3.365, 11.228], [-0.006, 3.933, 11.225], [-2.751, 3.366, 11.23], [-0.834, 3.037, 13.612], [1.513, 1.838, 13.628], [3.915, 3.071, 13.621], [1.53, 4.424, 13.844], [3.073, 1.762, 15.916], [0.751, 3.075, 16.173], [-1.52, 1.761, 16.17], [0.754, 0.452, 16.173], [3.833, 3.09, 18.548], [1.538, 1.764, 18.552], [-0.781, 3.104, 18.547], [1.53, 4.428, 18.566], [-0.01, 1.768, 20.94], [2.311, 3.079, 20.988], [-0.032, 4.431, 20.988], [-2.304, 3.122, 20.988]]}}], "notes_on_the_results": {"notes": ["the search could add or remove atoms at the chemical potentials given, as if from a reservoir, and the interface energy includes what that gained; had the two crystals been their only source, with pure elements left over, the same cells would give 2.33 J/m², or less if those elements reacted in turn"]}, "run_times": ["structure search with the learned potential PET-MAD, 2 runs (78 to 168 atoms): 622 to 906 s each on 16 vCPUs (AMD EPYC).", "r²SCAN relaxation in our DFT code, 2 runs (78 to 168 atoms): 173 to 431 s each on 16 vCPUs (AMD EPYC).", "r²SCAN single point in our DFT code (168 atoms): 1,413 s on 16 vCPUs (AMD EPYC).", "r²SCAN single point in our DFT code (78 atoms): 116 s on 16 vCPUs (AMD EPYC)."]}